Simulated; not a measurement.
{"formula": "Sc5Mg4Rh", "space_group": "P4/mmm", "property": "plasma frequency and Fermi velocity", "method": {"name": "r²SCAN", "program": "The DFT code and BoltzTraP2 26.3.1", "known_error": "In our tests on 28 metals, its plasma frequencies missed the measured ones by 13% in the median and were mostly too high, most of all in the magnets Fe and FeSn, at 1.7 and 2.6 times the measured."}, "notes": ["BoltzTraP2 interpolated the bands from 630 irreducible k-points. The sums over the Fermi surface are at 300 K, without spin–orbit coupling. The plasma frequency is Drude's, unscreened. All electrons are taken to have one mean free path λ, which isn't calculated. Correlations that make electrons heavier are left out.", "These are the figures of the magnetic order that is given, and can change much with that order."], "caution": "The crystal's structure or ground state is in some doubt; see the notes after the results.", "values": {"plasma_frequency_eV": 3.62, "rms_fermi_velocity_1e5_m_per_s": 3.69, "resistivity_times_mean_free_path_1e-16_ohm_m2": 15.2, "lowest_plasma_frequency_eV": 3.46, "highest_plasma_frequency_eV": 3.69, "resistivity_times_mean_free_path_along_best_axis_1e-16_ohm_m2": 14.9, "resistivity_times_mean_free_path_along_worst_axis_1e-16_ohm_m2": 15.9, "spin_polarisation_of_current_percent": -2}, "structure": {"cell": {"a": 3.356, "c": 19.425}, "sites": [["Sc", "1a", 0, 0, 0], ["Sc", "2g", 0, 0, 0.21], ["Sc", "2g", 0, 0, 0.4223], ["Mg", "2h", 0.5, 0.5, 0.1049], ["Mg", "2h", 0.5, 0.5, 0.3141], ["Rh", "1d", 0.5, 0.5, 0.5]], "relaxed_in": "r²SCAN", "starting_structure": "a calculated one from the Alexandria database"}, "ground_state": {"method": "r²SCAN", "program": "dft", "energy_above_hull_meV_per_atom": 17, "magnetic_order": "ferrimagnetic", "kind_of_order_is_decided_in_this_method": false}, "notes_on_the_results": {"notes": ["The plasma frequency is 3.69 eV in the ab plane and 3.46 along c, with a root mean square of 3.62.", "The resistivity times λ is 14.9 × 10⁻¹⁶ Ω m² in the ab plane and 15.9 along c, with a harmonic mean of 15.2.", "The mean plasma frequency is 2.53 eV for the majority spin and 2.59 eV for the minority spin, which add in squares. In these sums the two spins have 0.43 and 0.38 states per eV and atom, with root-mean-square velocities of 3.54 and 3.84 × 10⁵ m/s. With one relaxation time, the current's spin polarisation is 2%, in favour of the minority spin.", "The remaining notes are on the crystal's structure and ground state.", "The magnetic order is undecided, since the lowest states are too close to rank with confidence. DFT often gives a metal weak moments that the real one lacks, so this one's may not be real."]}, "run_times": {"this_property": ["r²SCAN single point with band energies, 7 runs (10 atoms, 484 k-points, spin-polarised): from 18 s (bands at 120 k-points) to 44 s (bands at 630 k-points) on 16 vCPUs (AMD EPYC), summing to 3.8 min.", "BoltzTraP2, band interpolation and Boltzmann transport, 4 runs (10 atoms, 20 bands): from 7 s (56 irreducible k-points) to 19 s (630 irreducible k-points) on 4 vCPUs (AMD EPYC), summing to 47 s.", "Together these used 64 vCPU-minutes."]}}